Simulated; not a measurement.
{"formula": "Ca3BiP", "space_group": "Pnma", "property": "electronic permittivity and Born charges", "method": {"name": "HSE06 perturbation theory, with the ions held, on the structure from r²SCAN+rVV10", "program": "dft", "known_error": "In our tests of HSE06 on 19 crystals without moments, the electronic permittivity was typically 2% from the measured one, and at worst 35% too low."}, "notes": ["The indices and the reflectance, at normal incidence, hold well below the gap and above the vibrations, and the polarisability is by Clausius and Mossotti's relation. A single permittivity is a mean over directions, and the single index and the reflectance follow from the mean electronic permittivity. The principal indices are listed lowest first, and the birefringence is their spread.", "Tensors have x along a and y in the plane of a and b, and a Born tensor is that of the atom at its site's listed position, with a row for each direction of the field. An element's sites are numbered in the structure's order.", "The structure's stability wasn't tested in HSE06.", "The values leave out spin–orbit coupling.", "The remaining notes are on the crystal's structure and ground state.", "Without spin–orbit coupling, the gap in r²SCAN+rVV10 of a compound of Pb, Bi or Po can be far wider than the real one, as it is in PbTe and Bi₂Te₃.", "With spin–orbit coupling a gap in r²SCAN+rVV10 is usually too narrow, so it needn't be nearer the real one than the gap without."], "caution": "Some of these results are doubtful; see the notes after them.", "values": {"electronic_permittivity": 8.45, "refractive_index": 2.91, "principal_refractive_indices": [2.873, 2.906, 2.94], "birefringence": 0.067, "reflectance_below_the_gap": 0.238, "electronic_polarisability_Å3_per_formula_unit": 26.4, "electronic_permittivity_tensor": [[8.65, 0, 0], [0, 8.45, 0], [0, 0, 8.26]], "born_charges_e": [{"site": "Ca1", "mean": 2.11, "tensor": [[2.1, 0, -0.32], [0, 2.17, 0], [-0.28, 0, 2.08]]}, {"site": "Ca2", "mean": 2.2, "tensor": [[2.26, 0.04, 0], [0.01, 2.19, 0.38], [0, 0.35, 2.15]]}, {"site": "Bi", "mean": -3.02, "tensor": [[-3.07, 0, -0.04], [0, -3.05, 0], [0.06, 0, -2.94]]}, {"site": "P", "mean": -3.49, "tensor": [[-3.55, -0.14, 0.29], [-0.34, -3.49, -0.18], [-0.26, 0.32, -3.43]]}]}, "structure": {"cell": {"a": 7.785, "b": 10.643, "c": 7.479}, "sites": [["Ca", "4c", 0.0385, 0.25, 0.0992], ["Ca", "8d", 0.1986, 0.0506, 0.6961], ["Bi", "4c", 0.4391, 0.25, 0.9842], ["P", "4a", 0, 0, 0]], "relaxed_in": "r²SCAN+rVV10", "starting_structure": "a calculated one from the Open Quantum Materials Database"}, "ground_state": {"method": "r²SCAN+rVV10", "program": "dft", "energy_above_hull_meV_per_atom": 0, "magnetic_order": "none"}, "notes_on_the_results": {"notes": ["Those differ slightly, which adds to the error of any difference between the runs, and can by itself fail a check.", "The field's k-mesh was a little too coarse. So HSE06's response is corrected by two thirds of the change that r²SCAN shows from that mesh to a converged one, since HSE06's electronic permittivity changed by about that share in our tests. Uncorrected, the mean electronic permittivity is 8.35.", "Where the gap without exact exchange is narrow or closed, as it is here, HSE06's electronic permittivity can be far off."]}, "run_times": {"this_property": ["HSE06 single point (20 atoms, 18 k-points): 24 s on 16 vCPUs (AMD EPYC).", "HSE06 DFPT permittivity and Born charges with their ground state (20 atoms, 18 k-points): 16 min on 32 vCPUs (AMD EPYC).", "r²SCAN DFPT permittivity and Born charges with their ground state (20 atoms, 18 k-points): 4.0 min on 16 vCPUs (Intel Xeon).", "r²SCAN DFPT permittivity and Born charges with their ground state (20 atoms, 36 k-points, further k-points of its own for the field's response): 1.9 min on 16 vCPUs (AMD EPYC).", "Together these used 11 vCPU-hours."]}}